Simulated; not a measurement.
{"formula": "C24H12", "space_group": "P2_1/c", "property": "refractive index and optical absorption", "method": {"name": "r²SCAN+rVV10 by independent particles, moved to HSE06's gap, without excitons, local fields, phonons or spin–orbit coupling", "program": "dft", "known_error": "In our tests on three crystals of molecules or rare-gas atoms the refractive index was 6 to 9% too high, partly because their relaxed cells are denser than the measured ones."}, "notes": ["Local fields, which are strong in a molecule or a molecular ion, would lower the index most along its bonds, and can halve the birefringence.", "The onsets rest on HSE06's gap, which is too narrow in such crystals, and leave out excitons, which lower a real edge and so take back much of that error, or reverse it. In our two tests, that gap lay 0.3 and 0.4 eV above the measured edge of absorption.", "Coordinates of k are in the reciprocal axes of the conventional cell.", "The remaining notes are on the crystal's structure and ground state.", "In a crystal of molecules, the gap in r²SCAN+rVV10 was typically 35 to 45% narrower than by G₀W₀ in our tests."], "caution": "The crystal's structure or ground state is in some doubt; see the notes after the results.", "structure": {"cell": {"a": 9.894, "b": 4.621, "c": 15.777, "beta": 110.19}, "sites": [["C", "4e", 0.0201, 0.2083, 0.4395], ["C", "4e", 0.0401, 0.0818, 0.8795], ["C", "4e", 0.0825, 0.0436, 0.1857], ["C", "4e", 0.1212, 0.627, 0.0665], ["C", "4e", 0.1414, 0.0809, 0.5058], ["C", "4e", 0.1822, 0.0074, 0.8857], ["C", "4e", 0.2188, 0.5377, 0.6923], ["C", "4e", 0.2421, 0.7529, 0.1332], ["C", "4e", 0.2824, 0.161, 0.5113], ["C", "4e", 0.299, 0.1338, 0.9488], ["C", "4e", 0.3819, 0.6663, 0.138], ["C", "4e", 0.4016, 0.0337, 0.5792], ["H", "4e", 0.0666, 0.2058, 0.231], ["H", "4e", 0.1966, 0.6521, 0.339], ["H", "4e", 0.3114, 0.0608, 0.2428], ["H", "4e", 0.4069, 0.0777, 0.9517], ["H", "4e", 0.4737, 0.7661, 0.189], ["H", "4e", 0.5096, 0.0959, 0.5834]], "relaxed_in": "r²SCAN+rVV10", "starting_structure": "a measured one from the Crystallography Open Database"}, "values": {"refractive_index_at_long_wavelengths": 2.18, "electronic_permittivity": 4.76, "refractive_index_at_589_nm": 2.44, "refractive_index_at_589_nm_by_polarisation": {"along b": 2.24, "along c": 2.28, "perpendicular to the bc plane": 2.75}, "birefringence_at_long_wavelengths": 0.406, "birefringence_at_589_nm": 0.513, "abbe_number": 4.9, "onset_of_direct_absorption_at_1_per_μm_eV": 3.12, "onset_above_band_gap_eV": 0.15, "onset_of_direct_absorption_at_10_per_μm_eV": 3.12, "direct_absorption_at_589_nm_per_μm": 0, "efficiency_of_an_ideal_solar_cell_0.5_μm_thick_by_direct_absorption_percent": 3.1}, "ground_state": {"method": "r²SCAN+rVV10", "program": "dft", "energy_above_hull_meV_per_atom": 115, "magnetic_order": "none"}, "notes_on_the_results": {"notes": ["Every transition is moved up by 0.47 eV, which makes the least direct gap 3.12 eV, as in HSE06. The band gap in HSE06 is 2.97 eV, and without phonons nothing is absorbed between the two.", "The transition across r²SCAN+rVV10's least direct gap, at the zone-boundary point k = (0.5, 0.5, −0.5), is allowed: its Kane energy 2|p|²/m is 1.87 eV, as a mean over polarisations. Several states lie at each end, and the Kane energy is summed over those at one end.", "Some polarisation reaches 1 per μm at 3.12 eV, and at 3.28 eV all of them do, a spread of 0.16 eV. The first polarisation lies along b and the last nearly perpendicular to the bc plane, 90° apart.", "Up to 10 eV, the mean ε₂, smoothed by 0.1 eV, has peaks of 20 at 3.5 eV, 0.90 at 4.6 eV and 6.8 at 6.0 eV.", "Sunlight (AM1.5G) offers 2.1 mA/cm² above the band gap of 2.97 eV, of which a film 500 nm thick on a mirror, with no reflection at its front, absorbs 1.3 by direct transitions. With only the radiative loss of a perfect absorber with that gap, a film's efficiency would be 3.1%.", "The remaining notes are on the crystal's structure and ground state.", "Its volume ends 5% smaller than in the measured structure from which it began. The calculation leaves out thermal and zero-point expansion.", "Learned potentials relaxed some other structures of this formula and put them higher, and DFT didn't calculate them, so one may still be lower."]}, "run_times": {"this_property": ["HSE06 single point with band energies (72 atoms, 18 k-points, bands at 8 k-points): 61 s on 32 vCPUs (Intel Xeon).", "r²SCAN+rVV10 single point with independent-particle optics (72 atoms, 24 k-points, 12-point k-mesh for the optics, 276 bands, k·p interpolation between the k-points): 53 s on 16 vCPUs (Intel Xeon).", "r²SCAN+rVV10 single point with independent-particle optics (72 atoms, 24 k-points, 1 k-point for the optics, 99 empty bands): 45 s on 16 vCPUs (Intel Xeon).", "Together these used 59 vCPU-minutes."]}}